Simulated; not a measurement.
{"formula": "CuP3O9", "space_group": "Cc", "property": "lattice thermal conductivity", "of": {"temperature_K": 300}, "method": {"name": "harmonic phonons by finite displacements in r²SCAN", "program": "Our DFT code for the forces and phonopy 4.13 for the interpolation, with our own scripts for the force constants and sums", "known_error": "In our tests of r²SCAN, 11 of 136 crystals with a measured structure had an imaginary mode, and in 7 crystals whose lowest mode was at 20i to 73i cm⁻¹, VASP's lay within 9 cm⁻¹ of it."}, "notes": ["Wavevectors q are in the reciprocal axes of the conventional cell.", "The remaining notes are on the crystal's structure and ground state.", "r²SCAN can choose the wrong magnetic order, or give one to a crystal that really has none."], "caution": "Some of these results are doubtful; see the notes after them.", "structure": {"cell": {"a": 12.91, "b": 6.388, "c": 9.269, "beta": 126.81}, "sites": [["Cu", "4a", 0, 0.2398, 0], ["P", "4a", 0.1345, 0.1022, 0.8203], ["P", "4a", 0.2435, 0.4534, 0.7368], ["P", "4a", 0.3646, 0.086, 0.6791], ["O", "4a", 0.0211, 0.1115, 0.8257], ["O", "4a", 0.1211, 0.038, 0.1813], ["O", "4a", 0.1546, 0.4017, 0.0852], ["O", "4a", 0.1629, 0.3303, 0.7866], ["O", "4a", 0.2659, 0.0539, 0.01], ["O", "4a", 0.2802, 0.2855, 0.6477], ["O", "4a", 0.3584, 0.4602, 0.4103], ["O", "4a", 0.3975, 0.0235, 0.3444], ["O", "4a", 0.4754, 0.1461, 0.6769]], "relaxed_in": "r²SCAN", "starting_structure": "a calculated one from the Alexandria database"}, "values": {"conductivity_W_per_m_K": null}, "ground_state": {"method": "r²SCAN", "program": "our DFT code", "energy_above_hull_meV_per_atom": 20, "magnetic_order": "ferromagnetic", "kind_of_order_is_decided_in_this_method": false}, "notes_on_the_results": {"notes": ["No conductivity was calculated, since the Boltzmann equation needs every phonon to be real.", "There are imaginary modes at 1 of the 6 wavevectors that were calculated. The lowest calculated mode is 36i cm⁻¹ at the zone-boundary point q = (1, 0, 0). It has 82% of its kinetic energy on O and 17% on P. O moves furthest. So the crystal would distort at 0 K, unless zero-point motion prevents it. Heat can make such a structure stable, which harmonic phonons can't show.", "The remaining notes are on the crystal's structure and ground state.", "The magnetic order is undecided, since the lowest states are too close to rank with confidence.", "The gap depends on the order: in r²SCAN and on the same k-points, another state, with opposed spins and no net moment, has a gap that is 0.15 eV wider.", "Without a U, the gap in r²SCAN of a compound with moments on an open d shell can be several times too narrow."]}, "run_times": {"this_property": ["Our DFT code, r²SCAN single point, 352 runs (spin-polarised): from 24 s (26 atoms, 128 k-points) to 2.9 min (52 atoms, 64 k-points) on 16 vCPUs, summing to 6.1 h.", "Our DFT code, PBEsol+U single point (26 atoms, 36 k-points, spin-polarised): 27 s on 4 vCPUs (AMD EPYC).", "Our DFT code, PBEsol+U single point, 2 runs (26 atoms, 144 k-points, spin-polarised): 21 to 27 s each on 16 vCPUs (AMD EPYC).", "Our DFT code, PBEsol+U relaxation (26 atoms, 72 k-points, spin-polarised, 8 steps): 29 s on 16 vCPUs (AMD EPYC).", "Our DFT code, PBEsol+U single point with band energies, 3 runs (26 atoms, 144 k-points, spin-polarised): from 38 s (bands at 49 k-points) to 58 s (bands at 114 k-points) on 16 vCPUs (AMD EPYC), summing to 2.3 min.", "phonopy, phonon spectrum and thermal properties from given force constants (26 atoms): 3 s on 4 vCPUs (AMD EPYC).", "phonopy, phonon density of states from given force constants (26 atoms): 2 s on 4 vCPUs (AMD EPYC).", "Together these used 99 vCPU-hours."]}}